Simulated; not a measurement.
{"formula": "AgGaSn", "space_group": "P4/nmm", "property": "band gap", "method": {"name": "HSE06, without phonons or spin–orbit coupling", "program": "dft", "known_error": "In our tests HSE06 closed several narrow gaps, of up to 0.3 eV, and an optical one of 0.75 eV. A zero can also be false where the real crystal has a lower symmetry."}, "notes": ["The remaining notes are on the crystal's structure and ground state.", "r²SCAN puts grey tin, the reference for Sn, about 0.1 eV per atom too far below white tin, the metal (against the real difference in Mehl et al., arXiv:2010.07168). So a metal's formation energy can be about 0.1 eV too high for each Sn atom, as our fit to measured intermetallics also finds, with a wide scatter. That changes its energy above the hull only where elemental Sn is a competing phase."], "structure": {"origin_choice": 2, "cell": {"a": 4.041, "c": 7.642}, "sites": [["Ag", "2c", 0.25, 0.25, 0.2444], ["Ga", "2a", 0.75, 0.25, 0], ["Sn", "2c", 0.25, 0.25, 0.6199]], "relaxed_in": "r²SCAN", "starting_structure": "a calculated one from the Alexandria database"}, "values": {"band_gap_eV": 0.0, "band_gap_with_spin_orbit_eV": null}, "ground_state": {"method": "r²SCAN", "program": "dft", "energy_above_hull_meV_per_atom": 135, "band_gap_eV": 0.0, "band_gap_with_spin_orbit_eV": 0.0, "magnetic_order": "none"}, "notes_on_the_results": {"notes": ["HSE06 with spin–orbit coupling wasn't run, since so plain a metal would have no gap with it either."]}, "run_times": {"this_property": ["HSE06 single point with band energies (6 atoms, 128 k-points, bands at 3 k-points): 13 s on 16 vCPUs (AMD EPYC)."]}}